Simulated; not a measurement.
{"formula": "CsRu(PO4)2", "space_group": "P-3", "property": "effective masses", "method": {"name": "r²SCAN without spin–orbit coupling or phonons, as the bare bands' conductivity masses, averaged over each edge's carriers at 300 K", "program": "The DFT code and BoltzTraP2 26.3.1", "known_error": "We have no test on magnets or on bands as narrow as its holes', whose masses depend strongly on the functional, and whose real carriers often hop as small polarons."}, "notes": ["A carrier's mass is the harmonic mean over directions.", "The distance to the next band is the least at one k-point, among the states within 0.1 eV of the edge.", "The masses are averaged over magnetic domains.", "The moments are held in their order, which a real crystal may have lost at 300 K. Another order, even of nearly the same energy, can halve or double a heavy mass.", "Values are capped at 50 mₑ. A heavier mass is only rough, and the interpolation's noise can make it far too light.", "The remaining notes are on the crystal's structure and ground state.", "r²SCAN can choose the wrong magnetic order, or give one to a crystal that really has none."], "caution": "Some of these results are doubtful; see the notes after them.", "structure": {"cell": {"a": 4.852, "c": 9.147}, "sites": [["Cs", "1a", 0, 0, 0], ["Ru", "1b", 0, 0, 0.5], ["P", "2d", "1/3", "2/3", 0.3155], ["O", "2d", "1/3", "2/3", 0.1532], ["O", "6g", 0.0565, 0.3484, 0.377]], "relaxed_in": "r²SCAN", "starting_structure": "a calculated one, made by putting other elements into a structure from the Materials Project or the Crystallography Open Database and relaxing it with the learned potential PET-OMat"}, "values": {"electron_mass_mₑ": 2.5, "electron_masses_by_direction_mₑ": {"in the ab plane": 1.7, "along c": "over 50"}, "electron_density_of_states_mass_mₑ": 6.9, "effective_density_of_conduction_states_at_300_K_per_cm3": 4.6e+20, "distance_to_the_next_conduction_band_of_its_spin_eV": 0.16, "hole_mass_mₑ": 5.4, "hole_masses_by_direction_mₑ": {"in the ab plane": 3.7, "along c": "over 50"}, "hole_density_of_states_mass_mₑ": 5.5, "effective_density_of_valence_states_at_300_K_per_cm3": 3.2e+20, "distance_to_the_next_valence_band_of_its_spin_eV": 0.24}, "ground_state": {"method": "r²SCAN", "program": "dft", "energy_above_hull_meV_per_atom": 0, "magnetic_order": "antiferromagnetic"}, "notes_on_the_results": {"notes": ["Electrons: 1.66 mₑ in the ab plane and 2800 along c, with a harmonic mean of 2.49. Their density-of-states mass, with all bands and valleys, is 6.93 mₑ. At the edge's own wavevector, the next band of its spin lies 0.27 eV higher. Among the states within 0.1 eV of the edge, that vertical distance falls to about 0.16 eV.", "Holes: 3.67 mₑ in the ab plane and 140 along c, with a harmonic mean of 5.43. Their density-of-states mass, with all bands and valleys, is 5.51 mₑ. At the edge's own wavevector, the next band of its spin lies 0.31 eV lower. Among the states within 0.1 eV of the edge, that vertical distance falls to about 0.24 eV.", "The gap of these bands, 0.90 eV, is well under HSE06's, 2.05, so their edges may be other states than the real ones, or have other shapes.", "The magnetic cell is twice as large as the crystal's primitive cell. That folds the bands, so the next band can be the same one, brought from another wavevector.", "The remaining notes are on the crystal's structure and ground state.", "A non-collinear magnetic order, of which none was calculated, is likely to be lower.", "Without a U, the gap in r²SCAN of a compound with moments on an open d shell can be several times too narrow.", "The ground state leaves out spin–orbit coupling, which is strong on Ru, and can change or remove the moments, and with them the order and any gap."]}, "run_times": {"this_property": ["r²SCAN single point with band energies, 5 runs (24 atoms, 128 k-points, spin-polarised): from 23 s (bands at 268 k-points) to 58 s (bands at 295 k-points) on 16 vCPUs, summing to 3.2 min.", "BoltzTraP2, band interpolation and Boltzmann transport (24 atoms, 12 bands, 605 irreducible k-points): 10 s on 4 vCPUs (Intel Xeon).", "Together these used 52 vCPU-minutes."]}}